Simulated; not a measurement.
{"formula": "AuSn", "space_group": "P6_3/mmc", "property": "plasma frequency and Fermi velocity", "method": {"name": "r²SCAN", "program": "The DFT code and BoltzTraP2 26.3.1", "known_error": "In our tests on 28 metals, its plasma frequencies missed the measured ones by 13% in the median and were mostly too high, most of all in the magnets Fe and FeSn, at 1.7 and 2.6 times the measured."}, "notes": ["BoltzTraP2 interpolated the bands from 1092 irreducible k-points. The sums over the Fermi surface are at 300 K, without spin–orbit coupling. The plasma frequency is Drude's, unscreened. All electrons are taken to have one mean free path λ, which isn't calculated. Correlations that make electrons heavier are left out."], "structure": {"cell": {"a": 4.355, "c": 5.602}, "sites": [["Au", "2a", 0, 0, 0], ["Sn", "2c", "1/3", "2/3", 0.25]], "relaxed_in": "r²SCAN", "starting_structure": "a measured one from the Crystallography Open Database"}, "values": {"plasma_frequency_eV": 7.35, "rms_fermi_velocity_1e5_m_per_s": 12.1, "resistivity_times_mean_free_path_1e-16_ohm_m2": 11.3, "lowest_plasma_frequency_eV": 6.72, "highest_plasma_frequency_eV": 7.65, "resistivity_times_mean_free_path_along_best_axis_1e-16_ohm_m2": 10.5, "resistivity_times_mean_free_path_along_worst_axis_1e-16_ohm_m2": 13.4}, "ground_state": {"method": "r²SCAN", "program": "dft", "energy_above_hull_meV_per_atom": 0, "magnetic_order": "none"}, "notes_on_the_results": {"notes": ["The plasma frequency is 7.65 eV in the ab plane and 6.72 along c, with a root mean square of 7.35.", "The resistivity times λ is 10.5 × 10⁻¹⁶ Ω m² in the ab plane and 13.4 along c, with a harmonic mean of 11.3."]}, "run_times": {"this_property": ["r²SCAN single point with band energies, 6 runs (4 atoms, 567 k-points): from 7 s (bands at 189 k-points) to 17 s (bands at 320 k-points) on 4 vCPUs, summing to 76 s.", "r²SCAN single point with band energies (4 atoms, 567 k-points, bands at 1,092 k-points): 11 s on 16 vCPUs (Intel Xeon).", "BoltzTraP2, band interpolation and Boltzmann transport, 4 runs (4 atoms, 4 bands): from 9 s (189 irreducible k-points) to 25 s (1,092 irreducible k-points) on 4 vCPUs (AMD EPYC), summing to 57 s.", "Together these used 12 vCPU-minutes."]}}